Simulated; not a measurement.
{"material": "amorphous SiO₂/largely crystalline HfO₂ with an oxide layer of 75% Mg and 25% Y", "family": "dipole layers between amorphous silica and largely crystalline hafnia", "design": {"dopant": "Mg", "codopant": "Y", "share": 25}, "added_cations_1e14_per_cm2": {"Mg": 5.44, "Y": 1.81}, "method": "Learned potentials made this structure. NEP89 quenched the two films, and PET-MAD relaxed them, and then, with every mass set to 25 u, melted the middle of the stack at 5000 K, held it at 3200 K for 4.5 ps, cooled it to 1400 K in 9 ps and then to 100 K, and relaxed it. r²SCAN at 500 eV (PAW, Γ point, dipole correction) then relaxed it for up to 12 steps, towards 0.12 eV/Å. Atoms tagged 0 stayed where the potentials put them, and those tagged 2 moved as one body. The undoped stacks' and crystalline oxides' values were calculated beforehand in the DFT code, with the same PAW files. A threshold shift is the vacuum step of a blank, which is the same stack with a layer of HfO₂, less this stack's.", "check_against_measurements": "This method missed its check: for six elements, differences between mean shifts were 0.32 V off, where 0.25 was allowed and predicting no change gives 0.44. That supports a large change's direction, and not its size. The other quantities are unchecked. Measured with Y alone, in other stacks: −0.14 V for 0.1 nm of its oxide, and −0.22 V for 0.7 nm (Zheng et al., IEEE Transactions on Electron Devices, 2022).", "limits": "There is no silicon channel, gate metal or fixed charge, and the layer was put at the interface by hand. The potentials have no explicit long-range electrostatics. PET-MAD's energies favour large dipoles more than r²SCAN's do, so it probably exaggerates differences between layers. The slab's free faces can set its gap. The melt's height is fixed by an assumed volume for each oxide, which the added thickness mostly repeats.", "note": "This is one small glass. Its step scatters from glass to glass by 0.6 to 1.2 V, depending on the layer, so only the mean of many is a prediction. A state's shares are as the DFT code divides it among the atoms, and another division would give other shares.", "zero_of_the_shifts": "The blank only adds HfO₂ to HfO₂, which should shift nothing, yet its vacuum step lies 0.26 ± 0.05 V from that of the stack with no layer, for an unknown cause. So the zero of these shifts is unsure by about that much, and those from the blank were mostly more negative than the measured ones.", "threshold_shift_of_all_cells_V": {"mean": -0.3, "standard_error": 0.068, "cells": 128, "mean_from_the_stack_with_no_layer": -0.035}, "r2SCAN": {"vacuum_step_hafnia_less_silica_eV": -1.757, "slab_gap_eV": 3.965, "highest_filled_state_shares": {"O": 0.95, "Si": 0.03, "Hf": 0.0, "Mg": 0.02, "Y": 0.0}, "lowest_empty_state_shares": {"O": 0.41, "Si": 0.0, "Hf": 0.59, "Mg": 0.0, "Y": 0.0}, "threshold_shift_V": 0.788, "largest_force_left_eV_per_angstrom": 0.112, "dopants": {"Mg": {"effective_coordination_number": 4.11, "oxygen_bond_angstrom": 2.019, "share_of_its_oxygens_on_Si": 0.67, "share_of_its_oxygens_on_Hf": 0.48}, "Y": {"effective_coordination_number": 4.86, "oxygen_bond_angstrom": 2.248, "share_of_its_oxygens_on_Si": 0.6, "share_of_its_oxygens_on_Hf": 0.4}}, "Si_O_Si_bridges": 40, "oxygens_on_one_Si": 16, "O_O_bonds": 0}, "structure_from_the_learned_potentials": {"cell_angstrom": [10.5, 10.5, 29.0], "elements": "O O O Si O O Si O O Si Si Si O O Si Si O Si O Si O Si Si Si O O Si O Si O O O Si Si O O Si O O Si O O Si O O O O O O O O O O Si O Si Si O O Si O O O O O O O O Si O O O O Hf Hf O O O O O O O O Hf Hf O O Hf O O O Hf O O O O Hf Hf O O O O Hf O Hf O O O Hf O Hf Hf O O O O O Hf Hf Hf O O O Hf Hf O O Hf O Hf O O O Hf O Hf O O O O Hf O Hf O Mg O Y Mg O Mg O O O Mg O Mg O O Y O Mg", "tags": "01101111001111000100001000001101110101111011110100001100111001111000101021211221222121121211111111222211122221221211122112212211122222112112221111111111111111111", "positions_angstrom": [[9.99, 1.163, 5.658], [5.308, 0.251, 11.335], [5.924, 7.346, 13.671], [6.334, 0.602, 7.447], [10.149, 8.544, 9.63], [4.951, 3.101, 14.618], [5.626, 0.526, 15.603], [0.754, 9.485, 11.89], [8.33, 4.993, 8.15], [7.31, 4.896, 9.414], [0.844, 3.241, 9.167], [5.955, 7.688, 9.982], [7.814, 1.089, 10.971], [1.169, 2.233, 10.334], [10.016, 8.405, 8.038], [2.273, 7.023, 7.268], [2.165, 5.665, 6.37], [5.67, 3.619, 13.319], [5.89, 4.426, 8.734], [10.462, 2.546, 6.447], [2.137, 4.033, 8.439], [7.879, 7.685, 6.224], [3.214, 4.794, 12.404], [8.198, 4.75, 6.533], [9.816, 9.944, 7.537], [5.176, 10.099, 6.895], [4.969, 8.501, 7.117], [7.59, 0.715, 6.429], [4.376, 10.492, 12.684], [6.961, 6.414, 9.871], [8.616, 7.689, 7.662], [2.889, 0.616, 12.632], [8.017, 2.583, 11.638], [0.033, 8.162, 11.178], [2.608, 6.528, 8.793], [7.804, 3.824, 10.575], [9.007, 10.452, 6.212], [3.587, 6.259, 13.122], [2.69, 4.969, 10.915], [6.725, 10.483, 10.452], [4.886, 7.28, 11.123], [3.49, 7.952, 6.673], [6.499, 6.172, 14.673], [9.32, 7.627, 12.038], [0.359, 4.774, 9.71], [5.154, 0.399, 14.048], [8.546, 9.016, 5.46], [6.779, 2.537, 12.767], [6.987, 0.029, 8.812], [0.841, 7.789, 7.317], [8.214, 6.169, 5.69], [1.482, 3.083, 6.086], [8.023, 6.361, 15.15], [4.622, 7.424, 12.694], [6.249, 7.796, 6.379], [5.566, 3.624, 7.335], [1.674, 5.803, 9.988], [6.646, 4.856, 13.714], [6.875, 8.88, 10.626], [2.477, 4.132, 6.854], [10.492, 2.224, 8.029], [4.782, 9.46, 19.264], [3.941, 8.892, 12.947], [9.268, 2.648, 12.665], [4.65, 4.035, 12.156], [5.664, 2.043, 7.647], [4.088, 3.887, 6.707], [4.992, 8.235, 8.706], [0.822, 6.398, 15.341], [6.736, 4.058, 6.286], [1.17, 7.003, 10.956], [9.41, 3.754, 6.103], [3.532, 0.445, 21.526], [8.76, 0.4, 19.419], [2.12, 5.701, 22.011], [0.292, 10.442, 16.029], [2.336, 9.22, 19.876], [8.741, 2.203, 23.49], [8.742, 9.199, 23.491], [10.117, 5.827, 19.476], [1.005, 0.452, 21.725], [6.256, 3.953, 21.726], [0.683, 9.202, 23.537], [6.154, 5.698, 18.062], [10.036, 0.451, 23.118], [9.974, 1.715, 18.653], [2.228, 7.433, 18.011], [2.121, 9.201, 22.011], [2.505, 4.072, 17.861], [8.742, 5.703, 23.493], [2.317, 5.91, 15.781], [8.93, 3.971, 19.265], [9.98, 9.128, 18.759], [7.689, 2.311, 19.791], [7.597, 5.588, 19.778], [7.258, 0.393, 18.109], [3.624, 7.527, 19.457], [6.284, 2.26, 17.793], [8.784, 7.446, 21.533], [3.491, 9.199, 23.484], [8.784, 0.447, 21.534], [0.682, 2.202, 23.538], [1.276, 9.303, 17.481], [2.015, 0.554, 17.916], [1.191, 5.571, 18.182], [6.257, 0.454, 21.725], [3.531, 3.949, 21.527], [1.003, 3.951, 21.722], [4.784, 7.451, 23.112], [10.32, 4.043, 17.696], [7.372, 9.202, 22.018], [2.119, 2.202, 22.01], [4.922, 7.431, 17.841], [5.93, 2.202, 23.539], [2.358, 5.705, 19.907], [1.67, 2.516, 15.499], [0.579, 7.672, 14.376], [4.784, 0.45, 23.111], [10.036, 3.951, 23.116], [0.328, 1.898, 16.756], [2.437, 2.271, 19.97], [1.006, 7.451, 21.724], [6.257, 7.453, 21.727], [3.756, 3.848, 19.403], [4.784, 3.951, 23.111], [5.931, 5.701, 23.54], [7.527, 7.376, 17.92], [6.306, 9.048, 18.037], [4.859, 5.665, 19.587], [7.371, 2.203, 22.017], [3.489, 2.2, 23.481], [3.491, 5.703, 23.482], [0.684, 5.7, 23.537], [10.036, 7.451, 23.116], [2.56, 8.921, 15.908], [8.899, 7.462, 19.4], [3.533, 7.447, 21.526], [5.081, 3.958, 17.671], [7.608, 9.086, 19.91], [8.781, 3.95, 21.534], [7.371, 5.702, 22.019], [5.931, 9.204, 23.538], [3.409, 0.558, 19.397], [7.642, 4.071, 17.627], [3.72, 7.337, 16.231], [2.276, 4.045, 13.449], [1.567, 9.598, 14.125], [9.12, 4.757, 16.138], [4.747, 1.25, 16.797], [8.121, 2.163, 14.341], [5.885, 9.503, 16.145], [4.907, 2.039, 19.315], [5.446, 5.984, 15.903], [9.313, 6.81, 13.7], [0.038, 6.635, 16.774], [1.524, 0.654, 11.222], [6.946, 1.501, 15.729], [9.524, 2.774, 15.48], [3.328, 3.829, 15.727], [10.421, 5.237, 14.596], [0.462, 3.412, 13.968]]}, "structure_after_r2SCAN": {"cell_angstrom": [10.5, 10.5, 29.0], "elements": "O O O Si O O Si O O Si Si Si O O Si Si O Si O Si O Si Si Si O O Si O Si O O O Si Si O O Si O O Si O O Si O O O O O O O O O O Si O Si Si O O Si O O O O O O O O Si O O O O Hf Hf O O O O O O O O Hf Hf O O Hf O O O Hf O O O O Hf Hf O O O O Hf O Hf O O O Hf O Hf Hf O O O O O Hf Hf Hf O O O Hf Hf O O Hf O Hf O O O Hf O Hf O O O O Hf O Hf O Mg O Y Mg O Mg O O O Mg O Mg O O Y O Mg", "tags": "01101111001111000100001000001101110101111011110100001100111001111000101021211221222121121211111111222211122221221211122112212211122222112112221111111111111111111", "positions_angstrom": [[9.99, 1.163, 5.658], [5.29, 0.272, 11.22], [6.002, 7.451, 13.537], [6.334, 0.602, 7.447], [10.189, 8.576, 9.605], [5.123, 3.238, 14.514], [5.608, 0.57, 15.414], [0.704, 9.505, 11.845], [8.33, 4.993, 8.15], [7.31, 4.896, 9.414], [0.834, 3.262, 9.154], [5.97, 7.682, 9.953], [7.852, 1.031, 10.945], [1.14, 2.269, 10.335], [10.016, 8.405, 8.038], [2.273, 7.023, 7.268], [2.165, 5.665, 6.37], [5.782, 3.672, 13.156], [5.89, 4.426, 8.734], [10.462, 2.546, 6.447], [2.137, 4.033, 8.439], [7.879, 7.685, 6.224], [3.316, 4.791, 12.303], [8.198, 4.75, 6.533], [9.816, 9.944, 7.537], [5.176, 10.099, 6.895], [4.969, 8.501, 7.117], [7.59, 0.715, 6.429], [4.34, 10.509, 12.544], [6.98, 6.412, 9.867], [8.616, 7.689, 7.662], [2.846, 0.602, 12.486], [8.095, 2.542, 11.54], [0.022, 8.17, 11.144], [2.608, 6.528, 8.793], [7.849, 3.794, 10.513], [9.007, 10.452, 6.212], [3.712, 6.231, 13.071], [2.722, 4.994, 10.854], [6.728, 10.464, 10.425], [4.864, 7.255, 11.04], [3.49, 7.952, 6.673], [6.584, 6.21, 14.447], [9.26, 7.638, 11.92], [0.353, 4.791, 9.705], [5.094, 0.516, 13.878], [8.546, 9.016, 5.46], [6.878, 2.55, 12.681], [6.987, 0.029, 8.812], [0.841, 7.789, 7.317], [8.214, 6.169, 5.69], [1.482, 3.083, 6.086], [8.098, 6.336, 14.963], [4.671, 7.454, 12.605], [6.249, 7.796, 6.379], [5.566, 3.624, 7.335], [1.667, 5.819, 9.976], [6.718, 4.975, 13.384], [6.872, 8.867, 10.626], [2.477, 4.132, 6.854], [10.492, 2.224, 8.029], [4.801, 9.468, 18.993], [3.963, 8.907, 12.847], [9.377, 2.568, 12.526], [4.712, 3.987, 12.0], [5.664, 2.043, 7.647], [4.088, 3.887, 6.707], [4.992, 8.235, 8.706], [0.884, 6.391, 15.108], [6.736, 4.058, 6.286], [1.164, 7.007, 10.959], [9.41, 3.754, 6.103], [3.539, 0.48, 21.202], [8.79, 0.397, 19.117], [2.126, 5.737, 21.687], [0.283, 10.418, 15.859], [2.329, 9.281, 19.513], [8.747, 2.238, 23.166], [8.749, 9.234, 23.167], [10.144, 5.844, 19.178], [1.011, 0.487, 21.401], [6.262, 3.988, 21.402], [0.689, 9.238, 23.213], [6.195, 5.728, 17.768], [10.043, 0.486, 22.794], [9.986, 1.768, 18.432], [2.234, 7.437, 17.77], [2.127, 9.236, 21.687], [2.544, 4.043, 17.573], [8.748, 5.738, 23.169], [2.356, 5.897, 15.603], [8.985, 3.98, 18.966], [9.992, 9.164, 18.495], [7.678, 2.349, 19.468], [7.623, 5.63, 19.473], [7.288, 0.398, 17.832], [3.668, 7.561, 19.146], [6.361, 2.304, 17.566], [8.79, 7.481, 21.209], [3.497, 9.234, 23.16], [8.791, 0.482, 21.21], [0.688, 2.238, 23.214], [1.324, 9.316, 17.326], [2.032, 0.626, 17.636], [1.243, 5.564, 17.898], [6.263, 0.489, 21.401], [3.537, 3.984, 21.203], [1.009, 3.987, 21.399], [4.79, 7.487, 22.788], [10.394, 4.03, 17.433], [7.379, 9.238, 21.694], [2.125, 2.238, 21.686], [4.95, 7.461, 17.538], [5.936, 2.237, 23.215], [2.39, 5.695, 19.604], [1.725, 2.381, 15.194], [0.664, 7.666, 14.15], [4.79, 0.486, 22.787], [10.043, 3.986, 22.793], [0.418, 1.889, 16.55], [2.461, 2.304, 19.656], [1.012, 7.486, 21.4], [6.264, 7.488, 21.403], [3.802, 3.886, 19.112], [4.79, 3.986, 22.788], [5.937, 5.736, 23.216], [7.559, 7.415, 17.607], [6.328, 9.065, 17.757], [4.886, 5.73, 19.294], [7.377, 2.238, 21.693], [3.495, 2.235, 23.157], [3.497, 5.738, 23.158], [0.69, 5.736, 23.213], [10.042, 7.486, 22.792], [2.605, 8.949, 15.735], [8.92, 7.464, 19.085], [3.539, 7.482, 21.202], [5.149, 3.979, 17.445], [7.622, 9.096, 19.601], [8.788, 3.985, 21.21], [7.378, 5.738, 21.695], [5.937, 9.239, 23.214], [3.472, 0.624, 19.07], [7.713, 4.099, 17.339], [3.77, 7.346, 15.924], [2.381, 4.032, 13.342], [1.552, 9.674, 14.021], [9.182, 4.736, 15.885], [4.737, 1.269, 16.621], [8.197, 2.077, 14.2], [5.885, 9.535, 15.882], [4.954, 2.082, 19.075], [5.53, 5.98, 15.659], [9.378, 6.777, 13.535], [0.061, 6.629, 16.518], [1.47, 0.63, 11.108], [6.946, 1.517, 15.545], [9.585, 2.751, 15.286], [3.34, 3.767, 15.478], [10.503, 5.216, 14.358], [0.52, 3.371, 13.731]]}, "run_times": ["melt and quench of 2 cells with the learned potential PET-MAD, 64 runs (161 atoms): 2,203 to 5,291 s each on 4 vCPUs (AMD EPYC, Intel Xeon).", "r²SCAN relaxation, 128 runs (161 atoms): 107 to 1,640 s each on 16 vCPUs (AMD EPYC, Intel Xeon).", "HSE06 single point, 4 runs (161 atoms): 355 to 599 s each on 16 vCPUs (AMD EPYC)."]}